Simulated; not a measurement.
{"formula": "Ni2VSe4", "space_group": "P-42m", "property": "altermagnetism and spin splitting", "method": {"name": "r²SCAN+rVV10", "program": "dft", "known_error": "Its classing of a given order agreed with a second analysis for all 137 antiferromagnets in our tests, so it is as sure as the calculated order and structure."}, "notes": ["The remaining notes are on the crystal's structure and ground state.", "r²SCAN+rVV10 can give a metal moments that are too large, or that the real one lacks, and can choose the wrong order."], "caution": "The crystal's structure or ground state is in some doubt; see the notes after the results.", "values": {"is_altermagnet": false, "largest_spin_moment_within_a_sphere_μB": 0.95}, "structure": {"cell": {"a": 5.427, "c": 5.314}, "sites": [["Ni", "2e", 0.5, 0, 0], ["V", "1a", 0, 0, 0], ["Se", "4n", 0.2458, 0.2458, 0.2496]], "relaxed_in": "r²SCAN+rVV10", "starting_structure": "a calculated one from the Alexandria database"}, "ground_state": {"method": "r²SCAN+rVV10", "program": "dft", "energy_above_hull_meV_per_atom": 105, "magnetic_order": "antiferromagnetic"}, "notes_on_the_results": {"notes": ["In the calculated order, spins are parallel out to 3.84 Å, and opposed in all of the Ni–Ni pairs at 5.31 Å and in none at 5.43 Å. The real crystal's pattern can be another.", "It isn't an altermagnet, since a translation takes one spin's atoms to the other's, which makes the two spins' bands the same at every k-point. None of the orders that were searched is one.", "The remaining notes are on the crystal's structure and ground state.", "The ground state's bands, in r²SCAN+rVV10, touch or overlap only slightly, and that functional can close a real gap."]}}